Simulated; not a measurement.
{"material": "amorphous Si₆₈B₃₂ oxynitride with 50% N", "family": "silicate glasses and oxynitrides", "design": {"base": "Si", "second": "B", "second_percent": 32, "third": null, "third_percent": 0, "fourth": null, "fourth_percent": 0, "nitrogen": 50}, "nominal_atomic_percent": {"B": 12.94, "N": 29.77, "O": 29.77, "Si": 27.51}, "method": "One cell of this glass, which learned potentials quenched from the melt and DFT then relaxed. One cell's values scatter about the glass's. Springs kept the hot anions from pairing. So fast a quench leaves more disorder than a real glass has, and the composition may really crystallise or unmix. VASP then calculated the cells in r²SCAN+rVV10 at one k-point, without spin. A learned potential proposes how the ions follow a strain or a field, and directions in which it slides are pinned. That can leave one cell's modulus a fifth too high. The moduli are Voigt's averages, an upper bound. Neighbours are counted within 1.32 times the cation's usual distance to its three nearest anions, and their means are over the cations. The mean bond length averages each kind of bond's median. The formation energy is from the elements' crystals and molecules, with no correction. The electrons' responses are plain r²SCAN's. The spectrum is of independent electrons on a finer mesh, with the empty bands raised by HSE06's shift. Tauc's line is fitted where α is 30,000 to 200,000 per cm, and no gap is given where it ends well below the cells' lowest transitions. The index is at 633 nm, from ε∞ in a finite field, with that spectrum's dispersion.", "check_against_measurements": {"summary": "Against measurements on dense films and bulk glasses of oxides and oxynitrides, this method's mean error, and its root-mean-square error in a change, were: density 1% low and 5% (45 cases); Young's modulus 18% low and 21% (29 cases); index 1% high and 3% (34 cases); dielectric constant κ 3% low and 37% (76 cases); Tauc gap 13% low and 23% (31 cases, and 1 with no value). Over amorphous materials of all sorts, they were 1% high and 2% for 50 bond lengths, and 1% high and 13% for 53 coordination numbers. No formation energy or thermal conductivity was compared.", "properties": {"density": {"bar": "met", "least_change_taken_as_resolved": "12%"}, "Young's modulus": {"bar": "missed, with an error in a change of 21% (23% among films), against a bar of 11% and 64% for predicting no change", "least_change_taken_as_resolved": "26%"}, "refractive index": {"bar": "missed, with an error in a change of 4.1% among films, against a bar of 3.5% and 19% for predicting no change", "least_change_taken_as_resolved": "7%"}, "dielectric constant κ": {"bar": "missed, with an error in a change of 37% (45% among films), against a bar of 15% and 90% for predicting no change", "least_change_taken_as_resolved": "57%"}, "Tauc gap": {"bar": "missed, with an error in a change of 23%, against a bar of 9% and 39% for predicting no change", "least_change_taken_as_resolved": "26%"}, "mean bond length": {"bar": "missed, with an error in a change of 2.7% among films, against a bar of 2% and 22% for predicting no change", "least_change_taken_as_resolved": "4%"}, "mean coordination number": {"bar": "missed, with an error in a change of 13% (15% among films), against a bar of 10% and 69% for predicting no change", "least_change_taken_as_resolved": "17%"}}}, "caution": "Some of these results are doubtful; see the notes after them.", "atoms_in_the_cell": {"B": 13, "N": 29, "O": 30, "Si": 27}, "density_g_per_cm3": 2.287, "youngs_modulus_gpa": 98.148, "mean_coordination": 3.575, "mean_bond_length_angstrom": 1.614, "formation_energy_ev_per_atom": -1.837, "static_dielectric_constant": 5.039, "refractive_index": 1.679, "tauc_gap_ev": 5.062, "bulk_modulus_gpa": 74.062, "shear_modulus_gpa": 38.365, "electronic_dielectric_constant": 2.76, "hse06_gap_between_levels_at_gamma_ev": 4.171, "failures": [], "structure_from_the_learned_potential": {"cubic_cell_side_angstrom": 10.919, "positions_angstrom": {"B": [[9.967, 5.259, 7.178], [4.431, 5.613, 3.554], [9.215, 2.211, 10.479], [8.552, 10.665, 7.866], [9.342, 10.245, 3.134], [1.845, 2.029, 4.642], [8.45, 3.707, 3.105], [2.655, 0.201, 9.846], [2.228, 10.362, 5.031], [3.931, 5.929, 7.8], [5.064, 5.331, 1.151], [2.735, 6.188, 5.619], [5.038, 1.802, 6.895]], "N": [[3.487, 6.352, 4.389], [1.631, 7.117, 5.536], [5.262, 6.245, 0.031], [3.644, 0.338, 10.623], [1.856, 3.047, 8.023], [9.669, 0.046, 4.44], [4.986, 4.254, 3.822], [1.151, 8.344, 8.01], [1.634, 0.004, 8.938], [3.081, 5.434, 6.806], [7.524, 4.414, 2.552], [4.752, 6.193, 2.274], [6.282, 10.869, 0.392], [9.395, 3.045, 3.804], [8.674, 1.402, 0.509], [4.405, 3.018, 6.65], [8.122, 10.274, 2.356], [5.644, 0.686, 7.015], [10.445, 1.868, 9.549], [10.802, 5.736, 1.039], [8.031, 10.243, 6.586], [0.481, 2.33, 4.869], [2.255, 0.679, 4.287], [10.627, 6.458, 7.58], [10.003, 10.65, 7.79], [6.506, 1.775, 2.535], [4.863, 6.911, 8.195], [2.656, 9.312, 4.101], [4.379, 0.003, 2.429]], "O": [[0.518, 4.91, 3.662], [1.875, 10.268, 6.331], [7.834, 0.081, 8.966], [5.986, 9.117, 9.184], [1.116, 3.662, 10.581], [4.812, 1.709, 4.501], [6.726, 4.894, 9.017], [6.529, 8.142, 1.805], [1.379, 7.293, 2.81], [10.433, 9.661, 2.497], [8.584, 6.05, 10.344], [9.094, 4.635, 8.008], [10.832, 1.231, 2.303], [1.525, 6.104, 9.731], [5.684, 8.948, 6.52], [10.479, 7.713, 10.192], [8.703, 3.476, 10.241], [10.203, 4.703, 5.944], [2.188, 5.182, 1.463], [2.654, 3.139, 4.679], [10.789, 10.526, 10.825], [4.307, 8.822, 0.766], [10.363, 8.709, 5.803], [8.054, 9.058, 10.724], [3.642, 9.351, 8.09], [6.239, 10.571, 4.506], [5.266, 3.985, 1.168], [9.031, 7.624, 1.598], [1.822, 10.508, 1.682], [4.112, 4.8, 8.749]], "Si": [[7.938, 8.819, 1.417], [5.544, 0.71, 3.481], [9.647, 10.167, 6.025], [10.84, 0.209, 9.269], [0.829, 2.859, 9.24], [4.656, 10.481, 0.777], [6.386, 10.386, 6.119], [10.291, 1.527, 3.827], [0.223, 10.74, 1.486], [0.471, 7.147, 8.994], [8.298, 4.758, 9.425], [5.164, 7.525, 1.232], [0.435, 7.665, 6.584], [10.668, 3.88, 4.653], [5.438, 5.77, 9.377], [3.187, 3.852, 7.543], [5.065, 8.612, 7.968], [9.664, 6.8, 0.374], [4.26, 3.149, 4.873], [6.1, 3.528, 2.531], [0.94, 5.797, 2.393], [7.47, 0.79, 1.409], [1.239, 5.187, 0.131], [2.803, 10.621, 2.96], [7.014, 10.07, 9.998], [2.111, 9.697, 7.822], [2.329, 7.664, 4.068]]}}, "structure_relaxed_by_dft": {"cubic_cell_side_angstrom": 10.902, "positions_angstrom": {"B": [[9.961, 5.245, 7.199], [4.432, 5.617, 3.545], [9.199, 2.19, 10.489], [8.532, 10.647, 7.849], [9.331, 10.216, 3.135], [1.843, 2.046, 4.65], [8.439, 3.701, 3.069], [2.663, 0.235, 9.823], [2.216, 10.358, 5.019], [3.921, 5.933, 7.769], [5.048, 5.32, 1.145], [2.725, 6.181, 5.607], [5.056, 1.813, 6.907]], "N": [[3.48, 6.349, 4.376], [1.624, 7.12, 5.527], [5.224, 6.237, 0.019], [3.671, 0.394, 10.578], [1.827, 3.043, 7.958], [9.663, 0.047, 4.432], [4.993, 4.257, 3.819], [1.139, 8.348, 8.008], [1.643, 0.035, 8.912], [3.067, 5.426, 6.79], [7.523, 4.403, 2.497], [4.745, 6.192, 2.265], [6.276, 10.845, 0.392], [9.374, 3.046, 3.8], [8.7, 1.343, 0.527], [4.424, 3.028, 6.649], [8.106, 10.242, 2.37], [5.65, 0.688, 7.013], [10.414, 1.866, 9.53], [10.789, 5.699, 1.037], [8.015, 10.232, 6.566], [0.479, 2.341, 4.868], [2.246, 0.696, 4.279], [10.62, 6.446, 7.588], [9.989, 10.643, 7.769], [6.508, 1.779, 2.54], [4.868, 6.894, 8.17], [2.645, 9.309, 4.083], [4.37, 0.02, 2.416]], "O": [[0.51, 4.916, 3.678], [1.851, 10.241, 6.314], [7.829, 0.078, 8.96], [5.987, 9.09, 9.168], [1.141, 3.642, 10.533], [4.788, 1.705, 4.488], [6.709, 4.861, 9.009], [6.506, 8.133, 1.79], [1.376, 7.281, 2.786], [10.423, 9.649, 2.484], [8.568, 6.033, 10.338], [9.116, 4.6, 8.048], [10.831, 1.238, 2.302], [1.534, 6.097, 9.73], [5.676, 8.928, 6.501], [10.468, 7.7, 10.203], [8.664, 3.449, 10.271], [10.167, 4.706, 5.95], [2.194, 5.14, 1.473], [2.657, 3.159, 4.703], [10.787, 10.502, 10.796], [4.282, 8.824, 0.751], [10.316, 8.675, 5.793], [8.051, 9.027, 10.708], [3.637, 9.325, 8.075], [6.221, 10.55, 4.494], [5.247, 3.971, 1.161], [9.01, 7.591, 1.621], [1.825, 10.505, 1.664], [4.087, 4.785, 8.747]], "Si": [[7.928, 8.795, 1.423], [5.534, 0.713, 3.473], [9.632, 10.153, 6.014], [10.826, 0.21, 9.246], [0.81, 2.853, 9.188], [4.641, 10.482, 0.764], [6.373, 10.372, 6.108], [10.277, 1.534, 3.822], [0.223, 10.728, 1.476], [0.479, 7.146, 8.999], [8.278, 4.728, 9.439], [5.135, 7.518, 1.22], [0.426, 7.659, 6.581], [10.636, 3.882, 4.664], [5.416, 5.743, 9.354], [3.178, 3.847, 7.525], [5.062, 8.591, 7.952], [9.652, 6.777, 0.391], [4.268, 3.151, 4.877], [6.094, 3.528, 2.524], [0.942, 5.775, 2.389], [7.462, 0.781, 1.413], [1.25, 5.156, 0.133], [2.795, 10.622, 2.952], [7.011, 10.046, 9.987], [2.109, 9.695, 7.811], [2.318, 7.658, 4.052]]}}, "notes_on_the_results": {"known_limit": "Over the 6 cells of amorphous Si₆₈B₃₂ oxynitride with 50% N, 14 of the 78 B atoms have only two neighbours. The learned potential's fast quench often leaves such atoms, so boron's coordination here, and the properties that depend on it, needn't be a real glass's. "}, "run_times": ["melt and quench on the learned potential PET-MAD-S 1.6, 6 runs (99 to 104 atoms): 7,126 to 8,807 s each on 4 vCPUs (AMD EPYC).", "r²SCAN+rVV10 relaxation in VASP, 6 runs (99 to 104 atoms): 191 to 1,734 s each on 16 vCPUs (AMD EPYC, Intel Xeon).", "r²SCAN response to a field in VASP, 3 runs (99 to 101 atoms): 464 to 1,180 s each on 16 vCPUs (AMD EPYC, Intel Xeon).", "r²SCAN response to a field in VASP (again, by damped steps, as the Born charges had missed their sum rule) (99 atoms): 1,432 s on 16 vCPUs (AMD EPYC).", "r²SCAN+rVV10 force constants in VASP, 3 runs (99 to 101 atoms): 329 to 557 s each on 16 vCPUs (AMD EPYC, Intel Xeon).", "r²SCAN+rVV10 elastic constants in VASP, 6 runs (99 to 104 atoms): 502 to 5,782 s each on 16 vCPUs (Intel Xeon).", "HSE06 levels in VASP, 4 runs (99 to 104 atoms): 74 to 1,548 s each on 16 vCPUs (AMD EPYC, Intel Xeon).", "r²SCAN optical spectrum in VASP, 4 runs (99 to 104 atoms): 356 to 651 s each on 16 vCPUs (AMD EPYC, Intel Xeon).", "r²SCAN response to a field in VASP, with no result: 140 s on 16 vCPUs (AMD EPYC)."]}